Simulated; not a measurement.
{"material": "amorphous As₂₅Se₇₀S₅", "family": "selector and phase-change alloys", "design": {"base": "Se", "second": "As", "second_percent": 25, "third": "S", "third_percent": 5, "fourth": null, "fourth_percent": 0}, "nominal_atomic_percent": {"As": 25.0, "S": 5.0, "Se": 70.0}, "method": "One cell of this glass, which learned potentials quenched from the melt and DFT then relaxed. One cell's values scatter about the glass's. The melts were cooled under a load, which was chosen to bring six trial glasses near their measured densities. So fast a quench leaves more disorder than a real glass has, and the composition may really crystallise or unmix. VASP then calculated the cells in r²SCAN+rVV10 at one k-point, without spin. A cell counts as relaxed if no force is over 0.15 eV/Å. A learned potential proposes how the ions follow a strain or a field, and directions in which it slides are pinned. That can leave one cell's modulus a fifth too high. The moduli are Voigt's averages, an upper bound. Neighbours are counted within 0.4 Å of the sum of their covalent radii but not across four-membered rings, and their means are over the atoms. The mean bond length averages each kind of bond's median. The formation energy is from the elements' crystals and molecules, whose runs had their own cutoff and k-meshes, with no correction. The electrons' responses are plain r²SCAN's. The spectrum is of independent electrons on a finer mesh, with the empty bands raised by HSE06's shift. Tauc's line is fitted where α is 100,000 to 400,000 per cm. The index is at 1550 nm, from that spectrum alone. The index leaves out the defects' absorption, below the Tauc gap or under 0.25 eV in r²SCAN. A nearly gapless cell's index can be a fifth from the others'.", "check_against_measurements": {"summary": "Against measurements on chalcogenide films and glasses, this method's mean error, and its root-mean-square error in a change, were: density 3% low and 4% (32 cases, and 1 with no value); Young's modulus 14% low and 20% (32 cases); index 7% high and 11% (18 cases); dielectric constant κ 4% high and 24% (8 cases, and 2 with no value); Tauc gap 22% low and 29% (27 cases). Over amorphous materials of all sorts, they were 1% high and 2% for 50 bond lengths, and 1% high and 13% for 53 coordination numbers. Between like materials the Tauc gap did no better than predicting no change. There were too few cases to judge dielectric constant κ. No formation energy or thermal conductivity was compared.", "properties": {"density": {"bar": "met", "least_change_taken_as_resolved": "10%"}, "Young's modulus": {"bar": "missed, with an error in a change of 20%, against a bar of 13% and 44% for predicting no change", "least_change_taken_as_resolved": "22%"}, "refractive index": {"bar": "missed, with an error in a change of 11%, against a bar of 3.5% and 22% for predicting no change", "least_change_taken_as_resolved": "13%"}, "mean bond length": {"bar": "missed, with an error in a change of 2.7% among films, against a bar of 2% and 22% for predicting no change", "least_change_taken_as_resolved": "4%"}, "mean coordination number": {"bar": "missed, with an error in a change of 13% (15% among films), against a bar of 10% and 69% for predicting no change", "least_change_taken_as_resolved": "17%"}}, "failed": {"Tauc gap, between like materials": "an error in a change of 29%, against a bar of 9% and 24% for predicting no change"}}, "atoms_in_the_cell": {"As": 26, "S": 5, "Se": 72}, "density_g_per_cm3": 4.264, "youngs_modulus_gpa": 13.889, "mean_coordination": 2.252, "mean_bond_length_angstrom": 2.389, "formation_energy_ev_per_atom": 0.005, "bulk_modulus_gpa": 12.515, "shear_modulus_gpa": 5.281, "failures": [], "structure_from_the_learned_potential": {"cubic_cell_side_angstrom": 14.507, "positions_angstrom": {"As": [[9.855, 4.588, 8.939], [11.613, 8.518, 1.833], [9.663, 10.369, 12.419], [3.628, 6.62, 2.817], [9.432, 12.234, 9.501], [12.945, 6.067, 7.233], [14.29, 13.003, 13.259], [0.521, 3.034, 11.36], [4.581, 13.803, 1.961], [9.508, 7.897, 4.31], [3.486, 14.059, 6.852], [1.971, 5.468, 7.024], [5.291, 4.536, 11.128], [3.237, 10.514, 9.879], [5.426, 1.919, 4.244], [5.536, 9.318, 4.486], [3.423, 11.462, 12.991], [11.328, 1.592, 1.111], [8.087, 11.899, 5.713], [10.559, 11.819, 3.188], [13.625, 9.764, 6.525], [14.443, 9.473, 13.914], [1.539, 4.017, 3.291], [0.184, 8.829, 9.509], [12.447, 12.983, 5.931], [0.739, 5.294, 14.426]], "S": [[6.234, 0.74, 2.494], [12.398, 14.15, 12.659], [11.794, 10.666, 11.634], [12.707, 9.42, 8.579], [7.297, 7.597, 1.81]], "Se": [[9.325, 0.261, 1.014], [0.905, 11.089, 10.009], [3.459, 4.432, 1.838], [5.603, 0.271, 6.047], [1.147, 8.653, 7.194], [14.472, 12.031, 6.808], [4.06, 6.289, 9.937], [7.302, 10.79, 3.74], [12.832, 12.504, 3.627], [8.027, 6.153, 5.084], [3.85, 10.961, 5.058], [14.46, 4.242, 6.692], [6.826, 6.331, 11.536], [4.034, 12.54, 10.907], [6.412, 5.854, 0.726], [4.899, 5.394, 5.255], [14.332, 3.829, 1.589], [3.856, 0.096, 14.269], [2.823, 0.988, 3.33], [2.914, 7.955, 0.807], [1.805, 1.252, 0.045], [0.859, 0.531, 9.134], [10.442, 7.431, 0.024], [1.429, 0.797, 11.427], [6.989, 2.639, 13.459], [7.817, 2.539, 4.922], [13.083, 5.726, 9.648], [10.897, 6.438, 10.059], [5.401, 6.898, 13.393], [10.978, 4.804, 6.731], [6.195, 8.614, 6.706], [13.216, 5.252, 13.105], [6.501, 3.345, 9.436], [8.341, 14.22, 8.726], [13.17, 0.83, 6.139], [8.215, 4.362, 3.535], [7.802, 5.645, 8.653], [5.538, 10.894, 14.014], [5.331, 1.334, 10.434], [2.766, 1.508, 8.103], [6.9, 0.764, 12.052], [2.04, 14.003, 4.917], [1.987, 5.283, 9.435], [10.138, 3.652, 0.625], [0.318, 14.093, 0.814], [12.469, 13.957, 10.445], [6.388, 12.88, 0.358], [3.449, 9.254, 11.94], [8.586, 9.156, 10.562], [11.426, 1.543, 9.821], [9.173, 3.446, 13.019], [13.522, 1.615, 3.99], [3.557, 3.744, 6.378], [13.883, 7.992, 1.231], [1.467, 6.408, 3.861], [2.11, 4.004, 12.901], [10.33, 0.743, 7.945], [12.891, 8.822, 12.032], [10.346, 12.684, 0.893], [11.331, 2.328, 3.409], [9.08, 12.588, 11.89], [13.06, 2.926, 12.788], [4.225, 7.36, 6.419], [8.492, 8.691, 0.331], [10.21, 10.724, 6.329], [7.499, 10.818, 9.324], [9.353, 13.512, 4.455], [9.883, 8.413, 6.64], [3.349, 10.069, 1.713], [11.553, 6.819, 3.564], [13.255, 11.339, 0.235], [2.108, 10.065, 3.775]]}}, "structure_relaxed_by_dft": {"cubic_cell_side_angstrom": 14.479, "positions_angstrom": {"As": [[9.878, 4.293, 8.818], [11.508, 8.359, 1.754], [9.584, 10.414, 12.326], [3.578, 6.658, 2.733], [9.273, 12.326, 9.337], [12.868, 5.883, 7.128], [14.324, 12.899, 13.295], [0.503, 2.952, 11.333], [4.378, 14.241, 2.235], [9.512, 7.857, 4.238], [3.432, 13.936, 6.849], [1.927, 5.398, 7.091], [5.358, 4.416, 11.158], [3.039, 10.343, 9.764], [5.636, 2.018, 4.559], [5.553, 9.301, 4.409], [3.634, 11.833, 12.615], [11.424, 1.642, 1.307], [8.09, 11.836, 5.659], [10.599, 11.845, 3.187], [13.661, 9.691, 6.564], [14.336, 9.272, 13.732], [1.36, 4.158, 3.32], [0.015, 8.656, 9.605], [12.478, 12.957, 5.984], [0.659, 5.311, 14.305]], "S": [[6.167, 1.117, 2.55], [12.459, 14.066, 12.637], [11.727, 10.612, 11.587], [12.595, 9.281, 8.534], [7.263, 7.513, 1.828]], "Se": [[9.412, 0.336, 1.119], [0.755, 10.883, 10.275], [3.341, 4.405, 1.9], [5.589, 14.466, 5.966], [1.177, 8.654, 7.334], [14.475, 11.982, 6.884], [4.197, 6.159, 9.92], [7.447, 10.635, 3.695], [12.841, 12.625, 3.652], [7.876, 6.283, 5.103], [3.963, 11.126, 4.61], [14.431, 4.039, 6.906], [6.891, 6.191, 11.7], [3.892, 12.542, 10.294], [6.207, 5.776, 0.831], [4.871, 5.455, 5.222], [14.139, 4.009, 1.601], [3.756, 0.433, 14.42], [2.803, 1.132, 3.479], [2.818, 7.821, 0.635], [1.569, 1.32, 0.137], [0.899, 0.473, 9.077], [10.301, 7.313, 14.41], [1.471, 0.738, 11.356], [7.086, 2.874, 13.773], [7.994, 2.515, 5.083], [12.828, 5.605, 9.558], [10.63, 6.291, 9.936], [5.346, 6.822, 13.399], [10.868, 4.672, 6.601], [5.964, 8.765, 6.74], [13.118, 5.154, 12.967], [6.636, 3.176, 9.516], [8.285, 14.443, 8.772], [13.218, 0.835, 6.304], [8.109, 4.373, 3.674], [7.635, 4.912, 8.236], [5.959, 11.598, 13.271], [5.364, 0.757, 11.246], [2.826, 1.445, 8.059], [7.157, 0.713, 12.58], [1.96, 13.946, 4.875], [2.086, 5.195, 9.507], [10.298, 3.752, 0.877], [0.274, 13.985, 0.915], [12.536, 13.868, 10.414], [6.6, 13.46, 14.473], [3.821, 9.514, 11.93], [8.7, 9.281, 10.267], [11.534, 1.514, 9.818], [9.268, 3.519, 13.27], [13.589, 1.611, 4.167], [3.547, 3.768, 6.34], [13.774, 7.843, 1.121], [1.419, 6.523, 3.845], [2.072, 3.924, 12.936], [10.362, 0.752, 7.946], [12.652, 8.665, 11.903], [10.438, 12.736, 0.895], [11.419, 2.393, 3.606], [9.174, 12.658, 11.768], [13.025, 2.801, 12.77], [4.075, 7.427, 6.348], [8.347, 8.574, 0.271], [10.2, 10.705, 6.323], [7.33, 10.914, 9.329], [9.326, 13.495, 4.418], [9.726, 8.424, 6.574], [3.455, 9.992, 1.25], [11.521, 6.676, 3.506], [13.254, 11.153, 0.172], [2.247, 10.224, 3.317]]}}, "run_times": ["melt and quench on a learned NEP in LAMMPS, and an anneal on PET-MAD-S 1.6, 6 runs (97 to 103 atoms): 1,001 to 1,097 s each on 4 vCPUs (AMD EPYC).", "r²SCAN+rVV10 relaxation in VASP, 6 runs (97 to 103 atoms): 524 to 3,415 s each on 16 vCPUs (AMD EPYC, Intel Xeon).", "r²SCAN response to a field in VASP, 3 runs (97 to 103 atoms): 1,713 to 5,570 s each on 16 vCPUs (AMD EPYC, Intel Xeon).", "r²SCAN+rVV10 force constants in VASP, 3 runs (97 to 103 atoms): 441 to 1,186 s each on 16 vCPUs (AMD EPYC).", "r²SCAN+rVV10 elastic constants in VASP, 6 runs (97 to 103 atoms): 703 to 2,209 s each on 16 vCPUs (AMD EPYC, Intel Xeon).", "HSE06 levels in VASP, 4 runs (97 to 103 atoms): 196 to 331 s each on 16 vCPUs (AMD EPYC, Intel Xeon).", "r²SCAN optical spectrum in VASP, 4 runs (97 to 103 atoms): 362 to 1,007 s each on 16 vCPUs (AMD EPYC, Intel Xeon).", "r²SCAN response to a field in VASP, with no result: 171 s on 16 vCPUs (AMD EPYC)."]}